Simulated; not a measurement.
{"formula": "Cs2Mn3Te4", "space_group": "Ibam", "property": "Bader charges", "method": {"name": "r²SCAN+rVV10, with Bader's analysis of the density", "program": "our DFT code", "known_error": "In our tests on over 100 crystals, our DFT code's and VASP's mean charges of an element differed by 0.01 e in the median, and by about 0.3 e at most, in perchlorates, where our DFT code's match a calculation with all the electrons."}, "notes": ["A Bader charge is not an oxidation state: in a salt it's usually smaller, and in an alloy it also counts how the atoms share the space.", "Our own script averages the atoms' charges, and gives any maximum of the density on a bond between two like atoms of a non-metal or metalloid to those atoms.", "The values leave out spin–orbit coupling.", "The remaining notes are on the crystal's structure and ground state.", "Without a U, the gap in r²SCAN+rVV10 of a compound with moments on an open d shell can be several times too narrow.", "With spin–orbit coupling a gap in r²SCAN+rVV10 is usually too narrow, so it needn't be nearer the real one than the gap without.", "r²SCAN+rVV10 can choose the wrong magnetic order, or give one to a crystal that really has none."], "values": {"mean_charges_e": {"Cs": 0.78, "Mn": 0.9, "Te": -1.07}, "mean_basin_volumes_Å3": {"Cs": 38.4, "Mn": 16.3, "Te": 46.8}}, "structure": {"cell": {"a": 6.39, "b": 12.702, "c": 15.402}, "sites": [["Cs", "8j", 0.2381, 0.3772, 0], ["Mn", "4a", 0, 0, 0.25], ["Mn", "8g", 0, 0.2552, 0.25], ["Te", "16k", 0.2376, 0.1286, 0.148]], "relaxed_in": "r²SCAN+rVV10", "starting_structure": "a measured one from the Crystallography Open Database"}, "ground_state": {"method": "r²SCAN+rVV10", "program": "our DFT code", "energy_above_hull_meV_per_atom": 0, "magnetic_order": "antiferromagnetic"}, "run_times": {"this_property": ["Our DFT code, r²SCAN+rVV10 single point with Bader charges (18 atoms, 72 k-points, spin-polarised): 83 s on 16 vCPUs (AMD EPYC)."]}}